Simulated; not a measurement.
{"formula": "Bi2Te2Se", "space_group": "R-3m", "property": "spin–orbit splittings at the band edges", "method": {"name": "r²SCAN with spin–orbit coupling", "program": "dft", "known_error": "In our tests on 11 semiconductors with no atom heavier than tellurium, r²SCAN's split-off energies were typically 5% under the measured ones (in Carrier and Wei, arXiv:cond-mat/0403409), while its gaps are usually too narrow, and its spin splittings have had only one test against measurement (Sakano et al., arXiv:1205.3005)."}, "notes": ["The bands, and so the gap, were made self-consistent with spin–orbit coupling, with no atom moved.", "The crystal has an inversion, which with time reversal keeps every level twofold, so no band's spins are split.", "Coordinates of k are in the reciprocal axes of the conventional cell.", "The remaining notes are on the crystal's structure and ground state.", "The ground state's two gaps alone don't show whether spin–orbit coupling has inverted the bands.", "Without spin–orbit coupling, the gap in r²SCAN+rVV10 of a compound of Pb, Bi or Po can be far wider than the real one, as it is in PbTe and Bi₂Te₃.", "With spin–orbit coupling a gap in r²SCAN+rVV10 is usually too narrow, unless the bands are inverted, so it needn't be nearer the real one than the gap without."], "caution": "Some of these results are doubtful; see the notes after them.", "structure": {"cell": {"a": 4.302, "c": 30.935}, "sites": [["Bi", "6c", 0, 0, 0.3931], ["Te", "6c", 0, 0, 0.2168], ["Se", "3a", 0, 0, 0]], "relaxed_in": "r²SCAN+rVV10", "starting_structure": "a calculated one from the Materials Project"}, "values": {"r²SCAN_gap_without_the_coupling_eV": 0.57, "r²SCAN_gap_with_the_coupling_eV": 0.23, "valence_top_at": "near k = (0, 0.08, 0.96)", "conduction_bottom_at": "near k = (0, 0, 0.17)", "valence_spin_splitting_meV": 0, "valence_spin_splitting_coefficient_α_eV_Å": 0, "conduction_spin_splitting_meV": 0, "conduction_spin_splitting_coefficient_α_eV_Å": 0}, "measured": ["Measured: band gap 0.3 eV.", "Measured: band gap 0.28 eV (kawazulite, rhombohedral tetradymite-type, 295 K, infrared transmission).", "Measured: band gap 0.3 eV (n-type)."], "ground_state": {"method": "r²SCAN+rVV10", "program": "dft", "energy_above_hull_meV_per_atom": 0, "magnetic_order": "none"}, "notes_on_the_results": {"notes": ["In so narrow a gap the coupling may have inverted the bands, which this calculation doesn't check.", "Without the coupling, neither edge is a threefold level that lies clear of the other bands, so no split-off energy is given."]}, "run_times": {"this_property": ["r²SCAN single point, 2 runs (5 atoms): 3 s (64 k-points) and 6 s (338 k-points) on 4 vCPUs (AMD EPYC).", "r²SCAN single point with band energies, 2 runs (5 atoms, 147 k-points): 4 s (bands at 3 k-points) and 14 s (bands at 88 k-points) on 4 vCPUs.", "r²SCAN+SOC single point with band energies (5 atoms, 100 k-points, with a search for the band edges): 1.8 min on 16 vCPUs (Intel Xeon).", "Together these used 30 vCPU-minutes."]}}